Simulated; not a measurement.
{"material": "amorphous Al₀.₆Hf₀.₄O₁.₄₆N₀.₁₆ on GaN", "family": "amorphous insulators on GaN and silicon carbide", "design": {"channel": "GaN", "host": "Al", "guest": "Hf", "share": 0.4, "nitrogen": 0.1}, "what": "one cell of amorphous Al₀.₆Hf₀.₄O₁.₄₆N₀.₁₆", "formula": "Al27Hf18N7O66", "method": "Quenched from the melt with the learned potential PET-MAD, which also gave the vibrations, and relaxed with its cell in r²SCAN (our DFT code). The gap with vibrations is from one snapshot, so its difference from the gap at rest is noisy. A gap is at Γ. It passes over one filled level for every 20 anions, and up to as many empty ones that are spread over fewer than ten atoms. The optical permittivity is from r²SCAN in VASP.", "check_against_measurements": {"summary": "Barriers for holes were compared with 18 photoemission values from three groups, mostly of simple oxides on GaN. A change of insulator within one group's values was 0.63 eV off, against 1.03 eV for predicting no change, but among the metal oxides alone it was hardly better than predicting no change. Barriers for electrons failed the same check (1.6 eV off, no better than no change), and oxynitrides, the interface's own dipole and the other properties are unchecked.", "properties": {"barrier for holes": {"bar": "missed, with an error in a change of 0.63 eV, where 0.5 was allowed and predicting no change gives 1.03", "least_change_taken_as_resolved": "0.65 eV"}}, "failed": {"barrier for electrons": "an error in a change of 1.63 eV, against a bar of 0.50 and 1.60 for predicting no change"}}, "known_limit": "Against 12 measured cases on GaN and SiC, ten of this method's conduction edges were within about 0.8 eV, as often high as low. MgO's was about 3 eV too low, and that of an oxide of Al and Ti 1.5 eV too high. So a change in the barrier for electrons between insulators was no better than predicting none.", "caveats": ["By our own rule, a cell is partly crystallised if its cations' strongest Bragg peak is over half a perfect crystal's. Glassy ones have 0.15 to 0.4 of it, and some lie between.", "The hybrid's gaps of these glasses can miss those of real films by about 2 eV either way. Silica's is 9.9 eV against a measured 8.9 (Afanas'ev and Stesmans, 2000), and MgO's barriers on GaN are 2.3 eV for holes and 0.1 for electrons, against a measured 1.2 and 2.8 (Supardan and colleagues, 2019)."], "quench_ps": 14.7, "partly_crystallised": false, "density_g_cm3": 5.65, "optical_permittivity_zz": 3.405, "gap_ev": {"r2scan": 4.347, "hse06": 5.313, "dielectric_dependent_pbe0": 6.436, "dielectric_dependent_pbe0_with_vibrations": 6.374}, "cations": {"Al": {"anions_around": 4.333, "median_bond_angstrom": 1.798}, "Hf": {"anions_around": 6.167, "median_bond_angstrom": 2.13}}, "largest_force_left_ev_angstrom": 0.043, "structure_from_learned_potential": {"lattice_angstrom": [[11.462, 0.0, 0.0], [0.0, 11.462, 0.0], [0.0, 0.0, 11.462]], "sites_fractional": [["O", 0.421, 0.4849, 0.9036], ["Hf", 0.8565, 0.6862, 0.5485], ["O", 0.9941, 0.5924, 0.1592], ["O", 0.8517, 0.2419, 0.9201], ["O", 0.8889, 0.6937, 0.977], ["N", 0.4749, 0.3136, 0.3135], ["Al", 0.4426, 0.6393, 0.8046], ["Al", 0.994, 0.2927, 0.4162], ["Hf", 0.5899, 0.1914, 0.2383], ["O", 0.3285, 0.1994, 0.4763], ["O", 0.4357, 0.4855, 0.4873], ["Al", 0.6567, 0.6975, 0.7264], ["Al", 0.6223, 0.8369, 0.9843], ["O", 0.9837, 0.3671, 0.7136], ["Al", 0.1535, 0.4149, 0.9751], ["Al", 0.3079, 0.8258, 0.9653], ["Al", 0.363, 0.5684, 0.0228], ["Al", 0.1867, 0.5907, 0.7403], ["Al", 0.5907, 0.4748, 0.9096], ["O", 0.5947, 0.8676, 0.3838], ["O", 0.9208, 0.9999, 0.396], ["O", 0.2281, 0.8352, 0.5187], ["Al", 0.3001, 0.0392, 0.8096], ["O", 0.3386, 0.9395, 0.0764], ["Al", 0.7501, 0.6168, 0.0064], ["O", 0.8199, 0.6774, 0.7243], ["O", 0.7984, 0.7693, 0.3894], ["Al", 0.1597, 0.3055, 0.2437], ["Hf", 0.7628, 0.9376, 0.3491], ["O", 0.5578, 0.7854, 0.1199], ["O", 0.9986, 0.4182, 0.3232], ["O", 0.4205, 0.5684, 0.1624], ["Hf", 0.3412, 0.3295, 0.8231], ["O", 0.7614, 0.9071, 0.9783], ["Hf", 0.8501, 0.8148, 0.8442], ["Al", 0.971, 0.4379, 0.1678], ["O", 0.0586, 0.2023, 0.3121], ["O", 0.1354, 0.024, 0.1182], ["O", 0.7532, 0.4906, 0.9159], ["O", 0.0942, 0.3497, 0.5132], ["Hf", 0.3701, 0.839, 0.6527], ["Al", 0.3084, 0.7665, 0.4044], ["N", 0.6213, 0.2555, 0.5427], ["O", 0.8773, 0.8783, 0.2034], ["O", 0.299, 0.0215, 0.6594], ["N", 0.2022, 0.4413, 0.8061], ["N", 0.3908, 0.1486, 0.8828], ["O", 0.5412, 0.9631, 0.9791], ["O", 0.3237, 0.8876, 0.8272], ["Al", 0.8772, 0.3874, 0.6043], ["Hf", 0.3889, 0.5013, 0.3231], ["O", 0.7253, 0.8806, 0.7328], ["O", 0.9797, 0.9151, 0.8886], ["O", 0.7313, 0.1517, 0.3304], ["O", 0.2119, 0.5507, 0.0277], ["O", 0.6982, 0.0287, 0.517], ["N", 0.4788, 0.0639, 0.33], ["O", 0.8453, 0.3671, 0.1331], ["Hf", 0.8834, 0.3929, 0.8613], ["Al", 0.5756, 0.6363, 0.1726], ["Hf", 0.0068, 0.0491, 0.244], ["O", 0.6697, 0.6909, 0.5629], ["Hf", 0.1084, 0.5278, 0.4293], ["O", 0.5077, 0.9599, 0.6046], ["O", 0.6008, 0.5588, 0.0403], ["Al", 0.2122, 0.8861, 0.1793], ["O", 0.5748, 0.3175, 0.8892], ["O", 0.0952, 0.3581, 0.1179], ["O", 0.7483, 0.6494, 0.1672], ["O", 0.2613, 0.3, 0.9878], ["O", 0.1428, 0.5371, 0.6018], ["O", 0.1093, 0.8976, 0.3011], ["O", 0.6709, 0.9809, 0.1947], ["O", 0.3954, 0.701, 0.9487], ["O", 0.009, 0.4731, 0.9529], ["Al", 0.8008, 0.976, 0.1036], ["Al", 0.6456, 0.9902, 0.6719], ["Al", 0.5735, 0.7202, 0.4459], ["Hf", 0.2881, 0.1338, 0.0425], ["N", 0.8921, 0.0992, 0.1251], ["O", 0.3175, 0.6681, 0.7174], ["Al", 0.0932, 0.9507, 0.9775], ["Hf", 0.4848, 0.9383, 0.1834], ["O", 0.0922, 0.6756, 0.8231], ["Al", 0.7404, 0.1812, 0.4775], ["O", 0.4567, 0.3342, 0.6873], ["Al", 0.2321, 0.137, 0.583], ["O", 0.5117, 0.7666, 0.7374], ["O", 0.2316, 0.4147, 0.3242], ["O", 0.962, 0.8218, 0.5817], ["Al", 0.8235, 0.232, 0.07], ["Hf", 0.0689, 0.9106, 0.4815], ["O", 0.6323, 0.1113, 0.7713], ["Al", 0.5399, 0.9914, 0.4591], ["O", 0.1848, 0.0553, 0.9107], ["N", 0.161, 0.8089, 0.0386], ["Hf", 0.6246, 0.2812, 0.7185], ["O", 0.549, 0.6257, 0.3266], ["O", 0.2258, 0.2494, 0.6893], ["O", 0.3391, 0.846, 0.2721], ["O", 0.5775, 0.5624, 0.7763], ["Hf", 0.8941, 0.7061, 0.2484], ["O", 0.6678, 0.2024, 0.0784], ["O", 0.8691, 0.2652, 0.5023], ["O", 0.2573, 0.625, 0.374], ["Al", 0.1312, 0.3779, 0.667], ["O", 0.1096, 0.0686, 0.5265], ["Hf", 0.0638, 0.6558, 0.9884], ["Al", 0.3693, 0.1849, 0.3276], ["O", 0.6811, 0.7234, 0.901], ["O", 0.8946, 0.5173, 0.5322], ["O", 0.463, 0.1246, 0.1127], ["Hf", 0.463, 0.3209, 0.5075], ["O", 0.9975, 0.6636, 0.3923], ["O", 0.432, 0.7589, 0.4969], ["O", 0.2647, 0.194, 0.2169], ["O", 0.7674, 0.3763, 0.7103], ["Hf", 0.5568, 0.1345, 0.9467]]}, "structure_after_r2scan": {"lattice_angstrom": [[11.638, -0.078, -0.051], [-0.078, 11.26, 0.129], [-0.051, 0.129, 11.43]], "sites_fractional": [["O", 0.4208, 0.4862, 0.9044], ["Hf", 0.8514, 0.6868, 0.5539], ["O", 0.9976, 0.596, 0.1587], ["O", 0.8492, 0.2434, 0.921], ["O", 0.8891, 0.6905, 0.9757], ["N", 0.4704, 0.317, 0.3133], ["Al", 0.4431, 0.64, 0.8075], ["Al", 0.993, 0.2897, 0.4148], ["Hf", 0.5863, 0.1996, 0.237], ["O", 0.3269, 0.196, 0.4726], ["O", 0.433, 0.4854, 0.4879], ["Al", 0.6541, 0.704, 0.7274], ["Al", 0.6229, 0.8363, 0.9881], ["O", 0.9841, 0.364, 0.715], ["Al", 0.1531, 0.4135, 0.9728], ["Al", 0.3093, 0.8267, 0.9664], ["Al", 0.3605, 0.5664, 0.023], ["Al", 0.1872, 0.5908, 0.7393], ["Al", 0.5926, 0.4755, 0.9113], ["O", 0.5972, 0.866, 0.3833], ["O", 0.9235, 0.9961, 0.3931], ["O", 0.228, 0.8336, 0.5194], ["Al", 0.2998, 0.0419, 0.8061], ["O", 0.339, 0.9411, 0.0768], ["Al", 0.7526, 0.611, 0.0122], ["O", 0.8147, 0.6774, 0.7286], ["O", 0.8008, 0.7678, 0.3899], ["Al", 0.1632, 0.3002, 0.2427], ["Hf", 0.764, 0.9391, 0.349], ["O", 0.559, 0.7815, 0.1232], ["O", 0.9959, 0.4207, 0.3236], ["O", 0.4223, 0.5646, 0.1608], ["Hf", 0.3416, 0.3306, 0.822], ["O", 0.7591, 0.9127, 0.9763], ["Hf", 0.8459, 0.8163, 0.8474], ["Al", 0.9751, 0.4388, 0.1669], ["O", 0.0596, 0.2006, 0.3125], ["O", 0.1349, 0.0254, 0.1132], ["O", 0.7527, 0.4899, 0.9142], ["O", 0.089, 0.3476, 0.5148], ["Hf", 0.3695, 0.8416, 0.6527], ["Al", 0.3075, 0.7675, 0.4064], ["N", 0.6176, 0.2552, 0.5432], ["O", 0.8817, 0.8779, 0.1997], ["O", 0.3005, 0.0221, 0.6564], ["N", 0.2001, 0.4383, 0.8069], ["N", 0.3915, 0.1498, 0.8821], ["O", 0.54, 0.9618, 0.9847], ["O", 0.3246, 0.8889, 0.8272], ["Al", 0.8806, 0.3842, 0.6033], ["Hf", 0.3857, 0.5007, 0.3228], ["O", 0.7191, 0.8775, 0.7325], ["O", 0.9793, 0.9132, 0.8909], ["O", 0.7253, 0.1564, 0.3298], ["O", 0.2115, 0.551, 0.026], ["O", 0.6997, 0.0283, 0.5176], ["N", 0.4819, 0.064, 0.3273], ["O", 0.8467, 0.3743, 0.1309], ["Hf", 0.8828, 0.3963, 0.8589], ["Al", 0.5781, 0.6302, 0.1753], ["Hf", 0.0081, 0.0471, 0.2404], ["O", 0.6664, 0.6924, 0.5647], ["Hf", 0.109, 0.5287, 0.428], ["O", 0.5078, 0.9634, 0.6028], ["O", 0.6057, 0.548, 0.0473], ["Al", 0.2131, 0.8856, 0.1789], ["O", 0.5747, 0.3183, 0.8884], ["O", 0.0953, 0.3559, 0.1183], ["O", 0.7508, 0.647, 0.1706], ["O", 0.2631, 0.3018, 0.9895], ["O", 0.1447, 0.5368, 0.6007], ["O", 0.1127, 0.8969, 0.2997], ["O", 0.6742, 0.9778, 0.1936], ["O", 0.3964, 0.7024, 0.951], ["O", 0.01, 0.4725, 0.952], ["Al", 0.8012, 0.9778, 0.1029], ["Al", 0.643, 0.9924, 0.672], ["Al", 0.5693, 0.7175, 0.4475], ["Hf", 0.2897, 0.1329, 0.0411], ["N", 0.8901, 0.104, 0.1295], ["O", 0.3189, 0.6673, 0.7193], ["Al", 0.0956, 0.9512, 0.9737], ["Hf", 0.4874, 0.9367, 0.1826], ["O", 0.0944, 0.6761, 0.8197], ["Al", 0.7362, 0.185, 0.477], ["O", 0.4571, 0.3352, 0.6876], ["Al", 0.2297, 0.1365, 0.579], ["O", 0.5105, 0.7708, 0.7403], ["O", 0.2297, 0.4114, 0.3243], ["O", 0.9608, 0.8199, 0.5862], ["Al", 0.8208, 0.2372, 0.0714], ["Hf", 0.068, 0.9042, 0.4808], ["O", 0.6313, 0.1124, 0.7723], ["Al", 0.5433, 0.9899, 0.457], ["O", 0.1858, 0.0579, 0.9046], ["N", 0.1639, 0.8087, 0.0376], ["Hf", 0.6242, 0.286, 0.7174], ["O", 0.5483, 0.6221, 0.3286], ["O", 0.2275, 0.2489, 0.6858], ["O", 0.3391, 0.8469, 0.2723], ["O", 0.5764, 0.5647, 0.7779], ["Hf", 0.8968, 0.7056, 0.2504], ["O", 0.6682, 0.2059, 0.0787], ["O", 0.8677, 0.2639, 0.5004], ["O", 0.2564, 0.6252, 0.3726], ["Al", 0.1296, 0.3758, 0.6677], ["O", 0.1093, 0.0638, 0.5261], ["Hf", 0.0639, 0.657, 0.9852], ["Al", 0.3706, 0.1814, 0.3263], ["O", 0.6813, 0.7221, 0.9081], ["O", 0.8939, 0.5198, 0.5332], ["O", 0.4642, 0.1298, 0.1106], ["Hf", 0.4598, 0.3187, 0.5088], ["O", 0.0051, 0.6704, 0.3924], ["O", 0.4313, 0.76, 0.4969], ["O", 0.2661, 0.1892, 0.2164], ["O", 0.7699, 0.376, 0.7069], ["Hf", 0.5564, 0.1368, 0.9475]]}, "run_times": ["r²SCAN and HSE06 on the channel's crystal in our DFT code (4 atoms): 11 s on 16 vCPUs (Intel Xeon).", "melt, quench and vibrations of the glass with PET-MAD, 6 runs (118 atoms): 2,426 to 2,753 s each on 4 vCPUs (AMD EPYC).", "r²SCAN relaxation of the glass in our DFT code, 6 runs (118 atoms): 127 to 663 s each on 16 vCPUs (AMD EPYC, Intel Xeon).", "levels of the glass in our DFT code, once with HSE06 and twice with dielectric-dependent PBE0, 6 runs (118 atoms): 351 to 636 s each on 16 vCPUs (AMD EPYC, Intel Xeon).", "melt and quench of the insulator on the channel with PET-MAD, 10 runs (295 atoms): 734 to 1,758 s each on 16 vCPUs (AMD EPYC, Intel Xeon).", "r²SCAN relaxation of the stack in our DFT code, 10 runs (385 atoms): 354 to 720 s each on 16 vCPUs (AMD EPYC, Intel Xeon)."]}